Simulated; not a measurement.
{"formula": "AgCu3Mn4O12", "space_group": "Im-3", "property": "band gap", "method": {"name": "HSE06, without phonons or spin–orbit coupling", "program": "dft", "known_error": "In our tests on 44 magnetic insulators of 3d metals, HSE06 missed the measured gap, mostly an edge of absorption, by 0.7 eV on average, and was usually too wide."}, "notes": ["The least direct gap is taken within one spin.", "HSE06 can hold up moments and open a false gap in a compound that is really a metal, as many with one d electron or a mixed valence are.", "The remaining notes are on the crystal's structure and ground state.", "r²SCAN binds monovalent Cu in oxides too weakly against divalent Cu and the metal, by about 0.1 eV for each Cu atom in our test against measurement. So it makes Cu₂O unstable against CuO and Cu, though the real one is stable.", "r²SCAN+U can choose the wrong magnetic order, or give one to a crystal that really has none."], "caution": "Some of these results are doubtful; see the notes after them.", "values": {"band_gap_eV": 0.36, "gap_type": "indirect", "valence_top_at": "H", "conduction_bottom_at": "Γ", "least_direct_gap_eV": 0.73, "least_direct_gap_at": "N", "sizes_of_the_largest_moments_within_atomic_spheres_μB": {"Mn": 2.64, "Cu": 0.72}}, "structure": {"cell": {"a": 7.206}, "sites": [["Ag", "2a", 0, 0, 0], ["Cu", "6b", 0, 0.5, 0.5], ["Mn", "8c", 0.25, 0.25, 0.25], ["O", "24g", 0, 0.1823, 0.3116]], "relaxed_in": "r²SCAN+U (U = 1.7 eV on Mn)", "starting_structure": "a calculated one from the Alexandria database"}, "ground_state": {"method": "r²SCAN+U", "program": "dft", "energy_above_hull_meV_per_atom": 53, "band_gap_eV": 0.0, "magnetic_order": "ferrimagnetic", "kind_of_order_is_decided_in_this_method": false}, "notes_on_the_results": {"notes": ["Both edges belong to the majority spin.", "HSE06's run for the gap ends with other moments than the ground state's: the net moment per formula unit goes from 1.70 to 2.00 μB.", "The remaining notes are on the crystal's structure and ground state.", "The magnetic order is undecided, since the lowest states are too close to rank with confidence.", "In its magnetic order, a distortion strains the crystal by up to 1.0% and shifts atoms by up to 0.03 Å, which is averaged out in the structure that is given.", "The crystal comes out as a metal with its U, which suits insulators: a U favours moments, and an order of charges or orbitals that would open a gap can be missed."]}, "run_times": {"this_property": ["HSE06 single point with band energies, 3 runs (20 atoms, 100 k-points, spin-polarised): from 2.0 min (bands at 5 k-points) to 2.3 min (bands at 15 k-points) on 16 vCPUs (AMD EPYC), summing to 6.3 min.", "PBEsol+U single point, 6 runs (20 atoms, 16 k-points, spin-polarised): 13 to 16 s each on 4 vCPUs (Intel Xeon), summing to 87 s.", "PBEsol+U search for the lowest filling of the orbitals (20 atoms, 16 k-points, spin-polarised, light settings): 2.1 min on 4 vCPUs (Intel Xeon).", "Together these used 1.9 vCPU-hours."]}}